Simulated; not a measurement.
{"formula": "Rb2Tl2SnCl6", "space_group": "C2/m", "property": "effective masses", "method": {"name": "r²SCAN+rVV10 without spin–orbit coupling or phonons, as the bare bands' conductivity masses, averaged over each edge's carriers at 300 K", "program": "The DFT code and BoltzTraP2 26.3.1", "known_error": "Without spin–orbit coupling, masses in compounds of Tl, Pb, Bi, Po or At can be far off, and in our tests on two lead chalcogenides were about four times the measured ones or more."}, "notes": ["A carrier's mass is the harmonic mean over directions.", "The distance to the next band is the least at one k-point, among the states within 0.1 eV of the edge.", "Spin–orbit coupling on its heavy atoms can change the masses markedly.", "Coordinates of k are in the reciprocal axes of the conventional cell.", "The remaining notes are on the crystal's structure and ground state.", "Without spin–orbit coupling, the gap in r²SCAN+rVV10 of a halide of Tl or Pb is typically about 10% too narrow.", "With spin–orbit coupling a gap in r²SCAN+rVV10 is usually too narrow, so it needn't be nearer the real one than the gap without."], "values": {"electron_mass_mₑ": 0.65, "electron_masses_by_direction_mₑ": {"along b": 0.48, "at 10° from the normal to the ab plane": 0.49, "at 10° from a": 2.0}, "electron_density_of_states_mass_mₑ": 0.77, "effective_density_of_conduction_states_at_300_K_per_cm3": 1.7e+19, "conduction_bottom_at": "zone-boundary point k = (0, 1, 0)", "distance_to_the_next_conduction_band_eV": 0.6, "hole_mass_mₑ": 2.1, "hole_masses_by_direction_mₑ": {"along [101]": 0.78, "along b": 9.6, "at 7° from [10−1]": 34}, "hole_density_of_states_mass_mₑ": 5.3, "effective_density_of_valence_states_at_300_K_per_cm3": 3.1e+20, "valence_top_at": "Γ", "distance_to_the_next_valence_band_eV": 0.95}, "structure": {"cell": {"a": 8.185, "b": 13.16, "c": 7.405, "beta": 109.97}, "sites": [["Rb", "4g", 0, 0.3446, 0], ["Tl", "4h", 0, 0.182, 0.5], ["Sn", "2a", 0, 0, 0], ["Cl", "4i", 0.2003, 0, 0.7507], ["Cl", "8j", 0.2225, 0.1538, 0.2269]], "relaxed_in": "r²SCAN+rVV10", "starting_structure": "a calculated one from the Alexandria database"}, "ground_state": {"method": "r²SCAN+rVV10", "program": "dft", "energy_above_hull_meV_per_atom": 68, "magnetic_order": "none"}, "run_times": {"this_property": ["r²SCAN+rVV10 single point with band energies, 5 runs (11 atoms, 3×3×3 k-mesh): from 9 s (bands at 48 k-points) to 36 s (bands at 320 k-points) on 16 vCPUs (Intel Xeon), summing to 89 s.", "r²SCAN+rVV10 single point with band energies (11 atoms, 3×3×3 k-mesh, bands at 13 k-points): 8 s on 4 vCPUs (Intel Xeon).", "BoltzTraP2, band interpolation and Boltzmann transport (11 atoms, 3 bands, 574 irreducible k-points): 14 s on 4 vCPUs (Intel Xeon).", "Together these used 25 vCPU-minutes."]}}